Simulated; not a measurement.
{"subject": "Diffusion of one Cr adatom on Rh(100)", "series": ["Adatoms on Rh(100), in which the adatom changes", "Cr adatoms on metals' fcc (100) faces, in which the substrate's metal changes"], "substrate": "The cell has Rh₈₀ and one adatom, in 10.71 × 10.71 Å at 90°, and is 23.1 Å high. It was cut from the fcc crystal (a = 3.788 Å in r²SCAN+rVV10), with close-packed rows along x, and its lowest 32 atoms are held. The clean slab was relaxed in each semilocal method, also from one random shake, which found nothing lower by over 0.02 eV. No other reconstruction was tried, whatever the real face does.", "method": {"r²SCAN+rVV10": "Plane-wave PAW in the DFT code, with a cutoff of 510 eV (the middle of a smooth one), 3 × 3 k-points centred on Γ, Gaussian smearing of 0.15 eV extrapolated to zero, and a dipole correction. Spin is collinear, with a free moment. Each site and saddle is converged to 0.03 eV/Å on DFT's own forces, and each saddle's DFT curvature along its path is negative or nearly zero, unless a doubt says otherwise. Forces had an SCF tolerance of 1e-6 eV an atom, which is looser than the default. Each energy had the default, and the program's search for lower electronic states.", "PBEsol": "Converged in the same way at its own lattice constant (-0.2%), with a cutoff of 420 eV. Its points began at r²SCAN+rVV10's, and it had no search of its own for other sites or paths.", "RPBE": "Converged in the same way at its own lattice constant (+1.7%), with a cutoff of 420 eV. Its points began at r²SCAN+rVV10's, and it had no search of its own for other sites or paths.", "search": "The learned potential PET-OMat-S v1.0.0, corrected to this case's 26 r²SCAN+rVV10 points, proposed the structures. From 5 unlike places it found 2 sites and traced 1 path between sites, and 2 exchanges with one surface atom, of which DFT followed the lowest if it came within about 0.6 eV of the hops. Every energy here is DFT's, but which sites a saddle joins, and the stability of each point in other directions, rest on that corrected potential.", "left_out": "The energies have no zero-point or thermal part, and no spin–orbit coupling. The cell is neutral, and the surface has no defects but those named."}, "known_errors": ["Against 87 measured barriers on flat faces, mostly of metals, r²SCAN+rVV10's median error is 26% (0.08 eV), more often too high than too low, which misses our mark of 20%. Between cases that share an adatom or a substrate and differ by over 0.1 eV, it has the right order in 169 of 186 pairs, with a mean error of 47% of the mean difference. The measurements have errors too, and those of different laboratories sometimes differ severalfold. On the 67 that all three have, the median errors are 25% in r²SCAN+rVV10, 26% in PBEsol and 19% in RPBE.", "Against 26 measured adsorption energies of metal atoms, nearly all on metals, r²SCAN+rVV10's median error is 26% (0.53 eV; always guessing the measured median gives 15%), and it binds too strongly in 21. That misses our mark of 10%.", "A harder search from other starts, begun on another potential, was made for 24 random cases of this sort. It changed none of 31 barriers by over 0.03 eV, and 2 more had a value in only one of the searches. Rearranged structures are only met by chance, and it met one over 0.1 eV below the usual search's lowest in 1 of those cases. In one its lowest site was 1.6 eV (20%) higher.", "In 15 random cases on flat metals, two more layers with a finer k-mesh and more vacuum changed barriers by a mean of 0.01 eV (2% of their mean size) and at most 0.03 eV, and adsorption energies by a mean of 0.04 eV (1% or less of their mean size) and at most 0.14 eV. In 1 case the larger cell gave no barrier. In one more the two cells' lowest sites were unlike structures, 2.8 eV apart.", "In 11 random cases on flat metals, a wider cell changed barriers by a mean of 0.01 eV (3% of their mean size) and at most 0.07 eV, and adsorption energies by a mean of 0.04 eV (1% of their mean size) and at most 0.11 eV. In one more the two cells' lowest sites were unlike structures, 1.1 eV apart."], "meanings": "An adsorption energy is from the clean slab and the free atom, and is negative where the atom binds. A barrier for hopping is the highest saddle on the lowest route that was found from the adatom's lowest site to a copy of it, less that site's energy. A structure counts as rearranged, and not as a site, if an atom of the slab has left its place, or if the adatom lies over 2 Å below where it would touch the slab from above (by covalent radii). In an exchange the adatom takes a surface atom's place, and that atom becomes the adatom. Its barrier also counts from the lowest site.", "doubts": ["Some of these results are doubtful; see the notes after them."], "energies_eV": {"barrier for hopping, in the easiest direction": {"r²SCAN+rVV10": 0.63, "PBEsol": 0.765, "RPBE": 0.616}, "barrier for exchange with a surface atom": {"r²SCAN+rVV10": 1.339, "PBEsol": 0.766, "RPBE": 0.763}, "adsorption energy": {"r²SCAN+rVV10": -3.682, "PBEsol": -4.146, "RPBE": -3.173}}, "agreement_between_methods": ["The barrier for hopping spans 0.149 eV among these 3 methods, or 22% of their mean size.", "The adsorption energy spans 0.973 eV among these 3 methods, or 27% of their mean size.", "Of the easiest hop and exchange, the easiest hop is lower in r²SCAN+rVV10 and RPBE, while the two lie within 0.02 eV in PBEsol.", "They agree on the sign of each energy that more than one of them gives."], "rates_per_second": {"about": "At 25, 100, 250 and 400 °C, for crossing one copy of that saddle from the site that its barrier counts from, by transition-state theory with no tunnelling or recrossing. Every method takes r²SCAN+rVV10's prefactors, which treat the adatom alone, on a held slab, as a quantum harmonic oscillator. The prefactors haven't been checked against measurements, and an error of 0.1 eV in a barrier changes a rate 49-fold at 25 °C and 5.6-fold at 400 °C.", "hopping, in the easiest direction": {"prefactor": "3.8e12, 3.8e12, 3.7e12, 3.7e12 (from vibrations of 3.6, 3.6 and 5.1 THz at the site, and 3.5 and 5.2 THz across the saddle)", "r²SCAN+rVV10": "8.5e1, 1.2e4, 3.2e6, 7.2e7", "PBEsol": "4.4e-1, 1.7e2, 1.6e5, 7.0e6", "RPBE": "1.5e2, 1.8e4, 4.3e6, 9.1e7", "fastest_over_slowest": "3.3e2, 1.0e2, 27, 13"}, "exchange with a surface atom": {"prefactor": "3.8e12, 3.8e12, 3.7e12, 3.7e12 (assumed to be that for hopping in the easiest direction, so these rates may be tenfold off or more)", "r²SCAN+rVV10": "8.8e-11, 3.1e-6, 4.7e-1, 3.5e2", "PBEsol": "4.3e-1, 1.7e2, 1.6e5, 6.9e6", "RPBE": "4.8e-1, 1.9e2, 1.7e5, 7.2e6", "fastest_over_slowest": "5.5e9, 6.0e7, 3.5e5, 2.1e4"}}, "routes_in_r²SCAN+rVV10": {"barrier for hopping, in the easiest direction": "Routes of this height span the whole plane. On the corrected potential one of them has 1 move, of 2.7 Å, and advances by (0.0, -2.7) Å.", "barrier for exchange with a surface atom": "On the corrected potential the Rh atom that is pushed out ends 3.6 Å from where the adatom was."}, "sites_and_saddles_in_r²SCAN+rVV10": {"lowest site": {"place": "a fourfold hollow", "nearest_neighbours_A": "4 Rh at 2.53", "height_over_the_clean_slab's_outermost_atom_A": 1.7, "most_displaced_atom_of_the_slab": "Rh, by 0.04 Å", "adatom's_Bader_charge_e": 0.76, "adatom's_Hirshfeld_moment_muB": 3.76, "cell's_moment_muB": 3.0, "change_in_the_work_function_eV": -0.5, "atoms_around_the_adatom_A": "Cr 0.00 0.00 0.00; Rh 1.35 1.34 -1.66; Rh -1.35 1.34 -1.66; Rh 1.35 -1.36 -1.66; Rh -1.35 -1.36 -1.66; Rh 0.00 -0.01 -3.49"}, "saddle of the hop": {"energy_over_the_lowest_site_eV": 0.63, "place": "a bridge", "nearest_neighbours_A": "2 Rh at 2.41", "height_over_the_clean_slab's_outermost_atom_A": 1.96, "most_displaced_atom_of_the_slab": "Rh, by 0.05 Å", "adatom's_Bader_charge_e": 0.68, "adatom's_Hirshfeld_moment_muB": 4.16, "cell's_moment_muB": 3.84, "change_in_the_work_function_eV": -0.65, "adatom's_rough_share_of_the_motion_along_the_path": 0.98, "atoms_around_the_adatom_A": "Cr 0.00 0.00 0.00; Rh -1.39 0.00 -1.97; Rh 1.39 0.00 -1.97; Rh -1.34 2.67 -1.94; Rh 1.34 2.67 -1.94; Rh -1.34 -2.67 -1.94; Rh 1.34 -2.67 -1.94; Rh 0.00 1.35 -3.77; Rh 0.00 -1.35 -3.77"}, "saddle of the exchange": {"energy_over_the_lowest_site_eV": 1.339, "nearest_neighbours_A": "1 Rh at 2.18, 2 Rh at 2.23, 1 Rh at 2.43, 1 Rh at 2.50", "height_over_the_clean_slab's_outermost_atom_A": 0.55, "most_displaced_atom_of_the_slab": "Rh, by 1.10 Å, with its neighbours 1 Cr at 2.18, 2 Rh at 2.45 Å", "adatom's_Bader_charge_e": 0.81, "adatom's_Hirshfeld_moment_muB": -1.85, "cell's_moment_muB": 0.54, "change_in_the_work_function_eV": -0.02, "adatom's_rough_share_of_the_motion_along_the_path": 0.44, "atoms_around_the_adatom_A": "Cr 0.00 0.00 0.00; Rh -1.53 -1.53 0.21; Rh -1.13 1.89 -0.39; Rh 1.89 -1.13 -0.39; Rh 0.36 0.36 -2.38; Rh 1.74 1.74 -0.48; Rh -2.30 0.37 -2.30; Rh 0.37 -2.30 -2.30; Rh 0.37 3.03 -2.35; Rh 3.03 0.36 -2.35; Rh -3.78 -0.93 -0.53; Rh -0.93 -3.79 -0.53; Rh -2.28 -2.28 -2.30; Rh -3.71 1.73 -0.55; Rh 1.73 -3.71 -0.55"}, "end of the exchange": {"nearest_neighbours_A": "1 Rh at 2.43, 1 Rh at 2.63, 2 Rh at 2.66, 2 Rh at 2.67, 1 Rh at 2.71, 2 Rh at 2.74", "height_over_the_clean_slab's_outermost_atom_A": 0.1, "most_displaced_atom_of_the_slab": "Rh, by 2.46 Å, with its neighbours 1 Cr at 2.43, 2 Rh at 2.50, 1 Rh at 2.57 Å", "place": "in the place of the atom that it pushed out", "adatom's_Bader_charge_e": 0.94, "adatom's_Hirshfeld_moment_muB": 3.08, "cell's_moment_muB": 0.73, "change_in_the_work_function_eV": -0.32, "atoms_around_the_adatom_A": "Cr 0.00 0.00 0.00; Rh -1.32 -1.33 1.55; Rh 1.29 1.29 -1.90; Rh -0.03 2.66 -0.10; Rh 2.66 -0.03 -0.10; Rh -1.37 1.30 -1.89; Rh 1.30 -1.37 -1.89; Rh -1.37 -1.37 -1.90; Rh -2.74 -0.03 -0.06; Rh -0.03 -2.74 -0.06; Rh 2.64 2.64 -0.10; Rh -2.73 2.64 -0.11; Rh 2.64 -2.73 -0.11; Rh -0.04 -0.04 -3.81; Rh -2.74 -2.74 -0.06"}}, "clean_surface": {"work_function_eV": {"r²SCAN+rVV10": 5.21, "PBEsol": 5.24, "RPBE": 4.9}, "top_layer's_d_band_centre_from_the_Fermi_level_eV": {"r²SCAN+rVV10": {"Rh": -1.83}}}, "free_atom": {"moment_muB": {"r²SCAN+rVV10": 6.0, "PBEsol": 6.0, "RPBE": 6.0}}, "notes_on_the_results": {"doubts": ["For the saddle of the hop, the program warned in r²SCAN+rVV10 that a lower magnetic order may exist.", "For the clean slab, the program warned in r²SCAN+rVV10 that it couldn't rule out a lower magnetic state.", "For the lowest site, saddle of the hop, saddle of the exchange and end of the exchange, the program warned in r²SCAN+rVV10 that it couldn't confirm the electronic state as the lowest.", "The methods give the adatom unlike spins at its lowest site, with 3.8 μB in r²SCAN+rVV10, 2.0 μB in PBEsol and 3.3 μB in RPBE."]}, "run_times": ["r²SCAN+rVV10 relaxation of a bulk metal in the DFT code (1 atoms): 9 s on 8 vCPUs (AMD EPYC).", "r²SCAN+rVV10 relaxation of a clean slab (80 atoms): 1,579 s on 16 vCPUs (AMD EPYC).", "search for sites and paths on the learned potential PET-OMat-S v1.0.0 (81 atoms): 102 s on 8 vCPUs (Intel Xeon).", "r²SCAN+rVV10 single points that steer the search in the DFT code, 4 runs (81 atoms): 18 to 32 s each on one H100.", "search for sites and paths on the learned potential PET-OMat-S v1.0.0, corrected to the DFT points so far, 3 runs (81 atoms): 90 to 156 s each on 8 vCPUs (Intel Xeon).", "r²SCAN+rVV10 points that settle a minimum, and its search for lower states, in the DFT code, 2 runs (81 atoms): 154 to 212 s each on one H100.", "r²SCAN+rVV10 points that settle a saddle, and its search for lower states, in the DFT code, 2 runs (81 atoms): 116 to 197 s each on one H100.", "r²SCAN+rVV10 single point of a clean slab, with the search for lower states, in the DFT code (80 atoms): 3,052 s on 16 vCPUs (Intel Xeon).", "r²SCAN+rVV10 states of a free atom in the DFT code (1 atoms): 31 s on 8 vCPUs (AMD EPYC).", "r²SCAN+rVV10 single points for the adatom's vibrations in the DFT code, 2 runs (81 atoms): 48 to 49 s each on one H100.", "PBEsol relaxation of a bulk metal in the DFT code (1 atoms): 8 s on 8 vCPUs (AMD EPYC).", "PBEsol relaxation of a clean slab, 2 runs (80 atoms): 23 to 301 s each on 16 vCPUs (AMD EPYC).", "PBEsol single point of a clean slab, with the search for lower states, in the DFT code (80 atoms): 259 s on 16 vCPUs (AMD EPYC).", "PBEsol states of a free atom in the DFT code (1 atoms): 10 s on 8 vCPUs (AMD EPYC).", "PBEsol points that settle a minimum, and its search for lower states, in the DFT code (81 atoms): 52 s on one H100.", "PBEsol points that settle a saddle, and its search for lower states, in the DFT code, 2 runs (81 atoms): 44 to 54 s each on one H100.", "RPBE relaxation of a bulk metal in the DFT code (1 atoms): 8 s on 8 vCPUs (AMD EPYC).", "RPBE relaxation of a clean slab, 2 runs (80 atoms): 21 to 274 s each on 16 vCPUs (AMD EPYC).", "RPBE single point of a clean slab, with the search for lower states, in the DFT code (80 atoms): 300 s on 16 vCPUs (AMD EPYC).", "RPBE states of a free atom in the DFT code (1 atoms): 10 s on 8 vCPUs (AMD EPYC).", "RPBE points that settle a minimum, and its search for lower states, in the DFT code (81 atoms): 102 s on one H100.", "RPBE points that settle a saddle, and its search for lower states, in the DFT code, 2 runs (81 atoms): 65 to 66 s each on one H100."]}